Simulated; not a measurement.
{"formula": "Pd9CuSb2", "space_group": "P4/mmm", "property": "optical response and colour of a metal", "method": {"name": "r²SCAN", "program": "dft", "known_error": "In our tests on 21 metals, its reflectance near 633 nm missed the measured one by 4 percentage points in the median, but by 19 to 28 in copper, TiN and AuAl₂, and in an earlier test by 38 in VN."}, "notes": ["The spectrum is that of independent particles, without local fields or spin–orbit coupling. The free electrons' damping isn't calculated, but taken as 0.1 eV. The transitions between bands are smeared by 0.1 eV, and their lifetimes, which would smooth peaks and dips, are left out.", "A reflectance is a flat surface's at normal incidence, and the colour is that of its mirror reflection in daylight. They and ε are means over polarisations. The film is free-standing and has that mean ε, and the sunlight is AM1.5G. The sphere is far smaller than the wavelength, and a value for a range is a mean over photon energy.", "The lowest plasmon is taken as the first energy at which ε₁ rises through zero with an ε₂ under 2, or under 5 if that zero is sharp."], "values": {"unscreened_plasma_energy_of_free_electrons_eV": 2.87, "least_unscreened_plasma_energy_over_polarisations_eV": 2.66, "polarisation_of_plasmon_and_onset": "across c", "lowest_plasmon_eV": null, "interband_onset_eV": null, "reflectance_percent": {"450 nm": 62, "550 nm": 64, "633 nm": 65, "650 nm": 65}, "permittivity_at_633_nm": {"ε1": -8.8, "ε2": 27}, "interband_ε2": {"0.5 eV": 62, "0.75 eV": 59, "1 eV": 66, "1.25 eV": 57, "1.5 eV": 40, "2 eV": 26, "3 eV": 13, "5 eV": 6.1}, "plasmonic_quality_−ε1/ε2_at_633_nm": 0.33, "colour_CIELAB": {"L*": 84, "a*": 0, "b*": 1, "C*": 1}, "sunlight_absorbed_by_an_opaque_piece_percent": 34, "daylight_through_a_10_nm_film_percent": 18, "width_of_hyperbolic_range_eV": 0.0, "absorption_of_a_small_sphere_in_water_um2_per_um3": {"400 to 700 nm": 14, "700 to 1350 nm": 3.2}, "mean_interband_ε2_from_800_to_2500_nm": 58}, "structure": {"cell": {"a": 3.982, "c": 11.759}, "sites": [["Pd", "1a", 0, 0, 0], ["Pd", "2e", 0, 0.5, 0.5], ["Pd", "2g", 0, 0, 0.3327], ["Pd", "4i", 0, 0.5, 0.1584], ["Cu", "1c", 0.5, 0.5, 0], ["Sb", "2h", 0.5, 0.5, 0.3198]], "relaxed_in": "r²SCAN", "starting_structure": "a calculated one from the Alexandria database"}, "ground_state": {"method": "r²SCAN", "program": "dft", "energy_above_hull_meV_per_atom": 36, "magnetic_order": "none"}, "notes_on_the_results": {"notes": ["The free electrons' plasma energy is 2.87 eV (3.0 across c and 2.7 along c). The plasmon is given for light polarised across c, where the crystal conducts best. That polarisation's ε₁ first rises through zero at 0.34 eV, but with an ε₂ of 87 that is too damped to count as a plasmon. That polarisation has no plasmon up to 24 eV.", "Up to 8 eV, the mean ε₂ of the transitions between bands has a local peak of 68 at 1.0 eV. For light polarised across c, the ε₂ of the transitions between bands is already over 1 at 0.3 eV, the lowest energy that is looked at, so no onset is given.", "At 633 nm, depending on the polarisation, it reflects 64% across c and 68% along c, a contrast of 4 points.", "The absorption of a small sphere of it in water has no strong, clear peak between 0.5 and 5 eV, but rises to 75 μm² per μm³ by 5 eV. The sphere's plasmon needs ε₁ near −3.5 and a small ε₂.", "From 7.16 eV to 7.29 eV, ε₁ is negative for one polarisation and positive for another. But to count as hyperbolic it has to be larger in size than ε₂ in both, and no such range is 0.05 eV wide. Within that stretch it comes nearest at 7.28 eV, where ε is 0.03 + 3.7i across c and −0.02 + 3.3i along c."]}, "run_times": {"this_property": ["r²SCAN single point with independent-particle optics (12 atoms, 324 k-points, 162-point k-mesh for the optics, 208 bands, k·p interpolation between the k-points): 2.3 min on 4 vCPUs (AMD EPYC)."]}}